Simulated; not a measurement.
{"formula": "Fe14GaSi", "space_group": "P4/mmm", "property": "magnetic ground state among collinear orders", "method": {"name": "r²SCAN", "program": "dft", "known_error": "On metals of V to Ni other than oxides and halides in our tests, it told rightly whether a magnet has a net moment or is an antiferromagnet in 82 of 96, made strong magnets' net moments 14% too large on average, and gave moments to 13 of 22 that have no magnetic order. Its competing phases and elements may have used any of our builds. Put on one zero, their energies agreed within 0.13 meV per atom in nine of ten, but about one magnetic run in fifty ended in another state."}, "notes": ["The moments are spins alone, and a site's is that within a sphere whose radius is about 0.4 of its atom's shortest bond.", "A label such as Fe1 counts that element's sites, in the structure's order.", "Moments that are too large can reverse the polarisation's sign, as they do in iron.", "r²SCAN puts the magnetic metals Cr, Fe and Co too low in energy beside many of their compounds, so one that has been made can seem unstable, most of all where that element is among its competing phases.", "In our tests r²SCAN made most magnetic metals' net moments too large, a few by over half. A weak moment can be several times too large, and even a large one may not be real."], "caution": "Some of these results are doubtful; see the notes after them.", "structure": {"cell": {"a": 4.961, "c": 7.779}, "sites": [["Fe", "1a", 0, 0, 0], ["Fe", "1c", 0.5, 0.5, 0], ["Fe", "2e", 0, 0.5, 0.5], ["Fe", "2f", 0, 0.5, 0], ["Fe", "8r", 0.2513, 0.2513, 0.2551], ["Ga", "1b", 0, 0, 0.5], ["Si", "1d", 0.5, 0.5, 0.5]], "relaxed_in": "r²SCAN", "starting_structure": "a calculated one from the Alexandria database"}, "values": {"magnetic_order": "ferromagnetic", "kind_of_order_is_decided_in_this_method": true, "net_moment_μB_per_formula_unit": 36.91, "magnetisation_T": 2.25, "site_moments_μB": {"Fe1": 2.94, "Fe2": 2.95, "Fe3": 2.56, "Fe4": 2.85, "Fe5": 2.75, "Ga": -0.14, "Si": -0.16}, "spin_polarisation_at_fermi_level_percent": -37, "list_of_orders": [{"order": "parallel spins", "energy_meV_per_magnetic_atom": 0}, {"order": "spins opposed in none of the Fe5–Fe5 pairs at 2.47 Å, none of the Fe1–Fe4 pairs at 2.48 Å, none of the Fe2–Fe4 pairs at 2.48 Å, half of the Fe3–Fe5 pairs at 2.59 Å and none of the Fe3–Fe3 pairs at 3.51 Å", "energy_meV_per_magnetic_atom": 52}, {"order": "spins opposed in none of the Fe5–Fe5 pairs at 2.47 Å, none of the Fe1–Fe4 pairs at 2.48 Å, none of the Fe2–Fe4 pairs at 2.48 Å, half of the Fe3–Fe5 pairs at 2.59 Å and all of the Fe3–Fe3 pairs at 3.51 Å", "energy_meV_per_magnetic_atom": 71}, {"order": "spins opposed in all of the Fe5–Fe5 pairs at 2.47 Å, half of the Fe1–Fe4 pairs at 2.48 Å, half of the Fe2–Fe4 pairs at 2.48 Å, half of the Fe3–Fe5 pairs at 2.59 Å and all of the Fe3–Fe3 pairs at 3.51 Å", "energy_meV_per_magnetic_atom": 357}]}, "ground_state": {"method": "r²SCAN", "program": "dft", "energy_above_hull_meV_per_atom": 64}, "notes_on_the_results": {"notes": ["By their coarse meshes of k-points, the list's energies can be several meV off.", "The polarisation is averaged over about 0.1 eV, and is negative since it favours the minority spin.", "This is the lowest state found from 27 collinear starts. The list's distances and energies, per Fe, are from rougher runs with fewer k-points, on the structure relaxed from parallel spins. With the two compared states relaxed and with the full k-points, the best other state lies 49 meV per Fe higher. The list leaves out further states, from +78 up."]}}